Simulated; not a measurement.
{"formula": "NH4TlCl3", "space_group": "P1", "property": "orbital make-up of the electronic states", "method": {"name": "r²SCAN+rVV10, with Löwdin's projections of the states", "program": "our DFT code", "known_error": "In our tests on 61 crystals, our DFT code and VASP agreed within 0.05 eV on a centre and 1 point on a share nine times in ten, but another choice of orbitals often changes a share by 10 to 60% of itself, and typically moves a centre by 0.1 eV, or by 0.3 for an early metal's d and 0.7 for a metal's p."}, "notes": ["Our DFT code projects the states on free atoms' orbitals, made orthogonal by Löwdin's method, and our own script averages over energy, so counts and shares are approximate.", "A shell's centre is the mean energy of the middle 80% of its filled states, over all its element's atoms, and its marks are the means around their 10% and 90% points. Its count includes its share of the bonds, so a formally empty shell has one too.", "What a shell has below the lowest energy that is counted, as in the 2s bands of N, O and F, is left out, so its count can be short.", "Energies are from the valence-band top, and states are counted down to −12 eV, or −17 for Tl 6s. A shell may have gaps between its marks, so its centre is a mean and needn't be a level. Weight in a distant band can pull a mark far out, and the centre too.", "The shares of the highest filled and the lowest empty state are means over any states that are degenerate with them. Those within 0.3 eV can differ, since a flatter band nearby can outweigh that state.", "The rest of the states lies in shells that aren't named, such as most elements' outer s, or in no orbital, as between the atoms.", "These states are calculated without spin–orbit coupling, which would split Tl 6p.", "The remaining notes are on the crystal's structure and ground state.", "The gap in r²SCAN+rVV10 is typically 20 to 30% too narrow, by our tests."], "caution": "The crystal's structure or ground state is in some doubt; see the notes after the results.", "values": {"filled_shells": {"Tl 6s": {"electrons_per_atom": 1.5, "centre_eV": -3.79, "lower_mark_eV": -7.4, "upper_mark_eV": -0.2}, "Tl 6p": {"electrons_per_atom": 0.7, "centre_eV": -2.31, "lower_mark_eV": -3.2, "upper_mark_eV": -1.3}, "N 2p": {"electrons_per_atom": 4.2, "centre_eV": -7.76, "lower_mark_eV": -8.0, "upper_mark_eV": -7.1}, "H 1s": {"electrons_per_atom": 0.5, "centre_eV": -7.77, "lower_mark_eV": -8.0, "upper_mark_eV": -6.9}, "Cl 3p": {"electrons_per_atom": 5.5, "centre_eV": -1.47, "lower_mark_eV": -3.1, "upper_mark_eV": -0.6}}, "shares_within_0.3_eV_of_the_valence_band_top_percent": {"Cl 3p": 68, "Tl 6s": 29, "Tl 6p": 1, "the rest": 1}, "shares_within_0.3_eV_of_the_conduction_band_bottom_percent": {"Cl 3p": 48, "Tl 6s": 45, "Tl 6p": 1, "H 1s": 1, "the rest": 5}, "shares_of_the_highest_filled_state_percent": {"Cl 3p": 70, "Tl 6s": 29, "the rest": 1}, "shares_of_the_lowest_empty_state_percent": {"Tl 6s": 45, "Cl 3p": 45, "H 1s": 2, "the rest": 7}}, "structure": {"cell": {"a": 7.238, "b": 7.727, "c": 11.496, "alpha": 96.75, "beta": 84.6, "gamma": 93.4}, "sites": [["Tl", "1a", 0, 0, 0], ["Tl", "1a", -0.0074, 0.51, 0.992], ["Tl", "1a", 0.5462, 0.5275, 0.5081], ["Tl", "1a", 0.6353, -0.0234, 0.3732], ["N", "1a", 0.0628, 0.5863, 0.3436], ["N", "1a", 0.0962, 0.1458, 0.6557], ["N", "1a", 0.4933, 0.1912, 0.1484], ["N", "1a", 0.521, 0.8578, 0.8077], ["H", "1a", 0.006, 0.1388, 0.7301], ["H", "1a", 0.1346, 0.4792, 0.355], ["H", "1a", 0.1344, 0.6595, 0.2836], ["H", "1a", 0.0452, 0.6614, 0.4233], ["H", "1a", 0.1445, 0.0248, 0.6262], ["H", "1a", 0.0265, 0.1904, 0.5922], ["H", "1a", 0.206, 0.2325, 0.6741], ["H", "1a", 0.473, 0.9811, 0.8272], ["H", "1a", 0.4427, 0.2403, 0.0788], ["H", "1a", 0.4229, 0.2373, 0.2271], ["H", "1a", 0.4725, 0.058, 0.1345], ["H", "1a", 0.4127, 0.7705, 0.7888], ["H", "1a", 0.619, 0.8535, 0.7365], ["H", "1a", 0.5808, 0.8269, 0.88], ["H", "1a", 0.6329, 0.2233, 0.1517], ["H", "1a", 0.9341, 0.5467, 0.3164], ["Cl", "1a", 0.0623, 0.7862, 0.8161], ["Cl", "1a", 0.2096, 0.8362, 0.1255], ["Cl", "1a", 0.323, 0.7932, 0.5246], ["Cl", "1a", 0.2794, 0.2007, 0.9223], ["Cl", "1a", 0.3114, 0.2775, 0.4173], ["Cl", "1a", 0.4296, 0.4579, 0.7107], ["Cl", "1a", 0.6272, 0.571, 0.2897], ["Cl", "1a", 0.7951, 0.7933, 0.561], ["Cl", "1a", 0.7017, 0.815, 0.057], ["Cl", "1a", 0.8119, 0.3141, 0.4998], ["Cl", "1a", 0.7893, 0.1801, 0.883], ["Cl", "1a", 0.9413, 0.2225, 0.1823]], "relaxed_in": "r²SCAN+rVV10", "starting_structure": "a calculated one from the Alexandria database"}, "ground_state": {"method": "r²SCAN+rVV10", "program": "our DFT code", "energy_above_hull_meV_per_atom": 19, "magnetic_order": "none"}, "notes_on_the_results": {"notes": ["The remaining notes are on the crystal's structure and ground state.", "The crystal's relaxation moved far from the starting structure."]}, "run_times": {"this_property": ["Our DFT code, r²SCAN+rVV10 single point with density of states (36 atoms, 48 k-points, 320-point k-mesh for the density of states): 4.3 min on 16 vCPUs (Intel Xeon)."]}}